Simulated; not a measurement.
{"formula": "SrNiPuO6", "space_group": "C2/c", "property": "Bader charges", "method": {"name": "r²SCAN+U (U = 2.4 eV on Ni and 1 eV on Pu), with Bader's analysis of the density", "program": "our DFT code", "known_error": "In our tests on over 100 crystals, our DFT code's and VASP's mean charges of an element differed by 0.01 e in the median, and by about 0.3 e at most, in perchlorates, where our DFT code's match a calculation with all the electrons."}, "notes": ["A Bader charge is not an oxidation state: in a salt it's usually smaller, and in an alloy it also counts how the atoms share the space.", "Our own script averages the atoms' charges, and gives any maximum of the density on a bond between two like atoms of a non-metal or metalloid to those atoms.", "The values leave out spin–orbit coupling.", "The remaining notes are on the crystal's structure and ground state.", "In our tests on oxides, the gap in r²SCAN with a U missed measured ones by 0.5 eV on average, and was about as often too wide as too narrow.", "With spin–orbit coupling a gap in r²SCAN+U is usually too narrow, so it needn't be nearer the real one than the gap without.", "r²SCAN+U can choose the wrong magnetic order, or give one to a crystal that really has none.", "With a U, an order of the d orbitals can distort a crystal far more than it really does."], "caution": "The crystal's structure or ground state is in some doubt; see the notes after the results.", "values": {"mean_charges_e": {"Sr": 1.71, "Ni": 1.46, "Pu": 2.74, "O": -0.99}, "mean_basin_volumes_Å3": {"Sr": 17.6, "Ni": 7.7, "Pu": 13.1, "O": 14.9}}, "structure": {"cell": {"a": 5.316, "b": 8.787, "c": 10.967, "beta": 92.02}, "sites": [["Sr", "4a", 0, 0, 0], ["Ni", "4e", 0, 0.3232, 0.25], ["Pu", "4e", 0, 0.6591, 0.25], ["O", "8f", 0.128, 0.4839, 0.351], ["O", "8f", 0.1697, 0.1929, 0.855], ["O", "8f", 0.1726, 0.1762, 0.3455]], "relaxed_in": "r²SCAN+U (U = 2.4 eV on Ni and 1 eV on Pu)", "starting_structure": "a calculated one from the Alexandria database"}, "ground_state": {"method": "r²SCAN+U", "program": "our DFT code", "energy_above_hull_meV_per_atom": 124, "magnetic_order": "antiferromagnetic"}, "notes_on_the_results": {"notes": ["The remaining notes are on the crystal's structure and ground state.", "The crystal's relaxation began in space group P-31c with 18 atoms in the primitive cell, and didn't keep that symmetry.", "The ground state's moments on plutonium are the spins alone, without the orbital moments that spin–orbit coupling brings. The real moments on plutonium, and their order, may be quite different, or they may vanish.", "Against the structure on which the magnetic orders were first compared, the lowest one's relaxation strains the crystal by up to 3.4% and shifts atoms by up to 0.14 Å.", "The ground state's band edges weren't searched for again with spin–orbit coupling, so its gap with that may be too wide."]}, "run_times": {"this_property": ["Our DFT code, r²SCAN+U single point with Bader charges (72 atoms, 48 k-points, spin-polarised): 10 min on 16 vCPUs (Intel Xeon)."]}}